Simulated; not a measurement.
{"formula": "CoAs2O4", "space_group": "P4_2/m", "property": "effective masses", "method": {"name": "r²SCAN+U without spin–orbit coupling or phonons, as the bare bands' conductivity masses, averaged over each edge's carriers at 300 K", "program": "The DFT code and BoltzTraP2 26.3.1"}, "notes": ["A carrier's mass is the harmonic mean over directions.", "The distance to the next band is the least at one k-point, among the states within 0.1 eV of the edge.", "The moments are held in their order, which a real crystal may have lost at 300 K. Another order, even of nearly the same energy, can halve or double a heavy mass.", "These masses can depend strongly on the U, and with the same U two codes differed by a quarter in one of our tests. Real carriers in such a crystal may hop as small polarons, which are left out.", "The remaining notes are on the crystal's structure and ground state.", "In our tests on oxides, the gap in r²SCAN with a U missed measured ones by 0.5 eV on average, and was about as often too wide as too narrow.", "r²SCAN+U can choose the wrong magnetic order, or give one to a crystal that really has none.", "With a U, an order of the d orbitals can distort a crystal far more than it really does."], "caution": "Some of these results are doubtful; see the notes after them.", "values": {"electron_mass_mₑ": 1.8, "electron_masses_by_direction_mₑ": {"in the ab plane": 2.5, "along c": 1.1}, "electron_density_of_states_mass_mₑ": 1.6, "effective_density_of_conduction_states_at_300_K_per_cm3": 5e+19, "conduction_bottom_at": "Γ", "distance_to_the_next_conduction_band_of_its_spin_eV": 0.18, "hole_mass_mₑ": 14, "hole_masses_by_direction_mₑ": {"in the ab plane": 18, "along c": 10}, "hole_density_of_states_mass_mₑ": 17, "effective_density_of_valence_states_at_300_K_per_cm3": 1.8e+21, "valence_top_at": "Γ", "distance_to_the_next_valence_band_of_its_spin_eV": 0.0}, "structure": {"cell": {"a": 8.382, "c": 5.649}, "sites": [["Co", "4i", 0, 0.5, 0.2468], ["As", "4j", 0.1705, 0.1851, 0], ["As", "4j", 0.3266, 0.6897, 0], ["O", "4j", 0.1387, 0.39, 0], ["O", "4j", 0.3615, 0.8932, 0], ["O", "8k", 0.1815, 0.6859, 0.2492]], "relaxed_in": "r²SCAN+U (U = 2.3 eV on Co)", "starting_structure": "a calculated one from the Materials Project"}, "ground_state": {"method": "r²SCAN+U", "program": "dft", "energy_above_hull_meV_per_atom": 0, "magnetic_order": "antiferromagnetic"}, "notes_on_the_results": {"notes": ["The remaining notes are on the crystal's structure and ground state.", "The crystal's structure is within 0.1 Å of space group P4_2/mbc.", "The crystal's relaxation began in space group P4_2/mbc with 28 atoms in the primitive cell, and didn't keep that symmetry."], "on_the_method": {"known_error": "We have no test on magnets or on bands as narrow as its holes', whose masses depend strongly on the functional and the U, and whose real carriers often hop as small polarons."}}, "run_times": {"this_property": ["r²SCAN+U single point with band energies, 6 runs (28 atoms, 128 k-points, spin-polarised): from 42 s (bands at 1 k-point) to 2.4 min (bands at 320 k-points) on 16 vCPUs (AMD EPYC), summing to 9.2 min.", "BoltzTraP2, band interpolation and Boltzmann transport (28 atoms, 20 bands, 560 irreducible k-points): 7 s on 4 vCPUs (AMD EPYC).", "Together these used 2.5 vCPU-hours."]}}